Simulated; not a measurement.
{"film": "amorphous LaAlO₃", "gas": "HBr", "bond": "La–O", "reaction": "La–O + HBr → La–Br + H–O", "method": "Plane-wave PAW DFT in VASP 6.6.1, at Γ, in fixed periodic cells with one molecule and no spin. The learned potential PET-MAD, with D3(BJ), proposed paths from each bond's roomiest sides, chose the bonds that DFT repeats, and chose the optimiser's steps. r²SCAN+rVV10 converged every minimum and saddle on its own forces at 400 eV, and relaxed down both sides of each saddle. Vibrations, and the energies that an outcome or a doubt quotes, are also at those settings. The other energies are single points at those structures, at 600 eV and with harder PAW datasets for most non-metals, in r²SCAN+rVV10, r²SCAN, rev-vdW-DF2 and PBE0-D3(BJ), of which the last three may prefer other structures. The top and the products were also tried as a triplet and with opposed spins, in r²SCAN+rVV10.", "cells": "The film is modelled by 6 periodic cells, with no surface, which were chosen from 8 for a low energy and a wide gap. First the learned potential PET-MAD-S 1.6 quenched them from the melt at a median of about 60 K/ps, with springs to keep hot anions from pairing. r²SCAN, in an earlier build of our DFT code, then aged each by keeping whichever of over 100 local disturbances lowered it, and r²SCAN+rVV10 relaxed it to zero stress. This record uses 3 of them, with their atoms relaxed again in VASP.", "atoms_in_a_cell": {"Al": 21, "La": 21, "O": 63}, "check_against_measurements": "These reactions missed our check against the literature, which is thin, and covers only H₂O and H₂ at Si–O, Ge–O, Si–Si and Si–N. With zero-point energies, r²SCAN+rVV10's lowest energies of reaction were 0.5 to 1.6 eV under four measured enthalpies, in silica, a sodium silicate and amorphous silicon, with one sign right. That mean error of 1.1 eV, or 530% of their size, misses both our first mark of 35% and the looser 0.3 eV that replaced it. Looking afterwards, we found each measured value between our lowest and typical ones, so these quickly made cells' most strained bonds are probably weaker than those that such measurements see. Only two of three measured orders were right, as H₂ came out harder to free from silicon than from its nitride. Two barriers met their mark of 25% on average, which says little: H₂'s release from silicon was 36% too high, and SiO₂'s typical barrier for H₂O matched a value that a model only extrapolates from the growth of cracks.", "known_errors": "In 14 such reactions of small molecules, all four functionals put the top too low against CCSD(T), by 0.16 to 0.23 eV on average (12 to 18%). So their agreement doesn't bound the error, and a rate may be 10³ to 10⁴ times too high at 25 °C, though tunnelling would raise the true one. Their energies of reaction were 0.03 to 0.05 eV off (4 to 8%). At 26 bonds in films, none of them a sulphide or selenide, our second DFT code agreed in r²SCAN+rVV10 to about 0.01 eV (1 to 2%). So did a 2×2×2 mesh, but for In₂O₃ and silicon's Si–Si, where it was 0.05 to 0.08 eV higher (3 to 13%). The search can miss the molecule's lowest pose near a bond, which leaves a barrier too low. The rest is by the learned potential. In a cell twice as wide, tops moved by 0.05 eV on average (3%) and products by 0.08 eV (13%), mostly down. The choice of random bonds leaves a typical value unsure by about 0.2 eV (11% of a top, and 27% of an energy of reaction), and a lowest value depends on these cells' few most strained bonds. The search is less sure in a film with a metal. In three of six such cases, twice the effort found a top or products 0.3 to 0.4 eV lower (about half the lowest values' mean size). It moved medians by up to 0.4 eV (45% of their mean size) for H₂O, and by up to 1.9 eV (160%) for HBr in Al₂O₃, so a large molecule's typical values in a dense film mean little.", "definitions": "The molecule H–Y splits across one of the film's bonds M–X, to give M–Y and X–H. Here M is La, X is O, and Y is the molecule's Br. At a metal, Y usually ends among several cations, of which M is only one and needn't be the nearest, so a film's different bonds can give much the same products. Energies over the free gas include the strain of making room in a cell of fixed volume, which a surface would spare, and which can outweigh the bonds' own energies in a dense film or for a large molecule. The molecule reacts alone, inside the film. A second molecule, a surface, a charge or a radical can lower the barrier greatly. Other reactions, as where H goes to an atom that isn't bonded to M, weren't searched, and may be easier or end lower. These products too may lie lower once they have moved further apart. The top is the path's highest saddle, and the barrier counts from the lowest minimum found before it, which is usually the intact molecule near the bond or bound to M. Its way through the film to that minimum isn't included, and may be the slower step. The potential also proposed other forms of the molecule and of the products near the path's two ends, and the ways between those and the path weren't followed. The energy of reaction is that of the products' lowest form found. Where the film relaxed lower once the gas was taken away, energies count from that. Rates are for one bond, by harmonic transition-state theory, with no tunnelling or back reaction. Only the molecule, M, X and X's own H vibrate, none more softly than 60 cm⁻¹. A prefactor goes with the barrier as given, and so holds the zero-point term. The rate at 1 bar is the rate once there times the chance that a molecule is there, in equilibrium with an ideal gas, and free energies have each gas at 1 bar. The film needn't last at these temperatures.", "search": "The cells have 413 such bonds. The potential searched 24 at random, and 24 more whose tops or products were their cell's lowest in a quicker look at the rest. At the random ones it found the molecule falling apart once it was put there at 18, the molecule splitting at another bond first at 4 and a saddle at 2. Those counts aren't DFT's.", "summary_eV": {"the lowest top over the free gas": {"note": "Of the 6 bonds studied, the molecule falls apart with no barrier once it's put there at 6. The lowest start with no barrier lies about 0.3 eV over the free gas, in r²SCAN+rVV10. By the potential, the molecule splits at another bond first at 4 of 24 random bonds, so it may have easier ways to react."}, "the barrier at the bond with the lowest top": {"note": "Of the 6 bonds studied, the molecule falls apart with no barrier once it's put there at 6. By the potential, the molecule splits at another bond first at 4 of 24 random bonds, so it may have easier ways to react."}, "the lowest energy of reaction": {"r²SCAN+rVV10": -1.29, "r²SCAN": -0.87, "rev-vdW-DF2": -1.04, "PBE0-D3(BJ)": -1.62, "note": "M and X stay bonded."}, "a typical top over the free gas": {"note": "Of the 3 typical bonds studied, the molecule falls apart with no barrier once it's put there at 3."}, "a typical barrier": {"note": "None is given at a metal, where it would mostly measure dragging a bound molecule from another cation to a crowded bond."}, "a typical energy of reaction": {"r²SCAN+rVV10": 0.49, "r²SCAN": 0.91, "rev-vdW-DF2": 0.68, "PBE0-D3(BJ)": 0.25, "note": "It's over 3 bonds. M and X stay bonded at 2 of them. A doubt at one of them: With the gas taken from the path's start, the film relaxes to a form 0.68 eV over its first, so energies over the bare film may be too high by as much. A doubt at one of them: With the gas taken from the path's start, the film relaxes to a form 0.64 eV over its first, so energies over the bare film may be too high by as much. A doubt at one of them: With the gas taken from the path's start, the film relaxes to a form 0.49 eV over its first, so energies over the bare film may be too high by as much."}}, "methods_agree_on": {"the sign of the lowest energy of reaction": true, "the sign of a typical energy of reaction": true, "the order of their energies of reaction": true}, "bonds": [{"cell": 1, "atoms_M_and_X": [36, 81], "chosen_for": "being typical", "outcome": "Once put beside the bond, the molecule falls apart with no barrier. It was let go from a structure that the potential had relaxed with the molecule held together, which is no minimum, and which r²SCAN+rVV10 at 400 eV puts about 2.9 eV over the free gas. M and X stay bonded in the products.", "over_the_free_gas_and_the_bare_film_eV": {"products": {"r²SCAN+rVV10": 0.82, "r²SCAN": 1.25, "rev-vdW-DF2": 1.15, "PBE0-D3(BJ)": 0.71}}, "r²SCAN+rVV10": {"zero-point_energies_to_add_eV": {"products": 0.16}, "bare_film": {"M's_neighbours_Å": "O 2.36, O 2.37, O 2.38, O 2.42, O 2.62, O 2.70, O 2.76, O 3.11", "X's_neighbours_Å": "La 2.36, La 2.36, La 2.39, La 2.40", "angles_at_X_from_M_degrees": [106, 106, 112], "distances_Å": {"M–X": 2.36}, "Bader_charges": {"M": 2.16, "X": -1.35}, "gap_at_Γ_eV": {"r²SCAN+rVV10": 3.95, "PBE0-D3(BJ)": 5.87}}, "products": {"distances_Å": {"M–X": 2.51, "M–Y": 3.34, "Y–H": 3.05, "X–H": 1.02}, "Bader_charges": {"M": 2.16, "X": -1.38, "Y": -0.72, "H": 0.6}, "Y's_neighbours_Å": "Al 3.01, La 3.10, La 3.17, La 3.23, La 3.27, La 3.34", "other_bonds_changed": {"made": {"La–O": 9, "La–Br(Y)": 4}, "parted": {"Al–O": 1, "La–O": 6}}, "gap_at_Γ_eV": {"r²SCAN+rVV10": 3.9, "PBE0-D3(BJ)": 5.72}}, "atoms_about_M_in_the_products_Å": "La(M) 0.00 0.00 0.00; O -1.46 -0.38 1.80; O 2.28 0.00 0.77; O -1.95 0.51 -1.39; O -1.02 -2.17 -0.62; O(X) 1.08 0.65 -2.17; O 1.71 -1.86 -0.82; O 0.71 1.88 1.78; Br(Y) -0.41 3.11 -1.14; H(H) 1.38 1.33 -2.86; La 2.70 2.54 -1.25; La -1.07 1.12 -3.59; La 2.51 -1.16 -3.01; O 3.99 0.56 -1.66; O 0.66 -0.77 -4.65; O 2.08 2.51 -3.60; O -1.51 5.58 -0.01; Al 2.54 1.88 -5.16", "rates": {"25 °C": {"free_energy_of_reaction_eV": 1.44}, "400 °C": {"free_energy_of_reaction_eV": 2.05}, "900 °C": {"free_energy_of_reaction_eV": 2.84}}}, "doubts": ["Some of these results are doubtful; see the notes after them."], "notes_on_the_results": {"doubts": ["With the gas taken from the path's start, the film relaxes to a form 0.68 eV over its first, so energies over the bare film may be too high by as much."]}}, {"cell": 1, "atoms_M_and_X": [41, 47], "chosen_for": "being typical", "outcome": "Once put beside the bond, the molecule falls apart with no barrier. It was let go from a structure that the potential had relaxed with the molecule held together, which is no minimum, and which r²SCAN+rVV10 at 400 eV puts about 2.4 eV over the free gas. M and X stay bonded in the products.", "over_the_free_gas_and_the_bare_film_eV": {"products": {"r²SCAN+rVV10": 0.4, "r²SCAN": 0.81, "rev-vdW-DF2": 0.49, "PBE0-D3(BJ)": 0.05}}, "r²SCAN+rVV10": {"zero-point_energies_to_add_eV": {"products": 0.18}, "bare_film": {"M's_neighbours_Å": "O 2.38, O 2.40, O 2.43, O 2.46, O 2.67, O 2.71, O 3.02, O 3.11", "X's_neighbours_Å": "La 2.31, La 2.32, La 2.42, La 2.43", "angles_at_X_from_M_degrees": [103, 105, 110], "distances_Å": {"M–X": 2.43}, "Bader_charges": {"M": 2.14, "X": -1.35}, "gap_at_Γ_eV": {"r²SCAN+rVV10": 3.95, "PBE0-D3(BJ)": 5.87}}, "products": {"distances_Å": {"M–X": 2.61, "M–Y": 2.9, "Y–H": 2.66, "X–H": 1.0}, "Bader_charges": {"M": 2.09, "X": -1.36, "Y": -0.66, "H": 0.58}, "Y's_neighbours_Å": "La 2.85, La 2.90, La 2.92, La 2.97, La 3.46", "other_bonds_changed": {"made": {"Al–O": 2, "La–O": 3, "La–Br(Y)": 4}, "parted": {"La–O": 3, "La(M)–O": 2}}, "gap_at_Γ_eV": {"r²SCAN+rVV10": 4.02, "PBE0-D3(BJ)": 5.97}}, "atoms_about_M_in_the_products_Å": "La(M) 0.00 0.00 0.00; O -0.64 1.84 -1.21; O 1.39 -1.00 1.55; O 2.19 0.98 -0.29; O -0.52 1.61 1.85; H(H) -1.39 -1.89 0.96; O(X) -1.47 -1.27 1.74; O 0.77 -2.39 -1.15; Br(Y) -2.74 -0.47 -0.84; O -1.74 -3.22 -0.18; La -3.00 0.71 2.40; La 0.21 -1.67 3.53; Al -0.22 -3.85 -0.76; O -3.91 1.69 0.47; La -3.28 2.17 -2.08; La -2.95 -2.86 -2.39; La -3.05 -3.25 1.88; O -1.03 -4.07 2.83; La -5.57 -0.16 -0.18", "rates": {"25 °C": {"free_energy_of_reaction_eV": 1.04}, "400 °C": {"free_energy_of_reaction_eV": 1.67}, "900 °C": {"free_energy_of_reaction_eV": 2.49}}}, "doubts": ["Some of these results are doubtful; see the notes after them."], "notes_on_the_results": {"doubts": ["With the gas taken from the path's start, the film relaxes to a form 0.64 eV over its first, so energies over the bare film may be too high by as much."]}}, {"cell": 2, "atoms_M_and_X": [29, 87], "chosen_for": "being typical", "outcome": "Once put beside the bond, the molecule falls apart with no barrier. It was let go from a structure that the potential had relaxed with the molecule held together, which is no minimum, and which r²SCAN+rVV10 at 400 eV puts about 2.2 eV over the free gas. The products' lowest form is 0.35 eV under the path's own end. M and X are still bonded at the path's end, so any barrier to their parting isn't included.", "over_the_free_gas_and_the_bare_film_eV": {"products": {"r²SCAN+rVV10": 0.25, "r²SCAN": 0.67, "rev-vdW-DF2": 0.39, "PBE0-D3(BJ)": -0.02}}, "r²SCAN+rVV10": {"zero-point_energies_to_add_eV": {"products": 0.17}, "bare_film": {"M's_neighbours_Å": "O 2.40, O 2.45, O 2.50, O 2.51, O 2.53, O 2.60, O 2.67", "X's_neighbours_Å": "Al 1.75, La 2.48, La 2.67, La 2.75", "angles_at_X_from_M_degrees": [100, 102, 103], "distances_Å": {"M–X": 2.67}, "Bader_charges": {"M": 2.15, "X": -1.54}, "gap_at_Γ_eV": {"r²SCAN+rVV10": 4.14, "PBE0-D3(BJ)": 6.0}}, "products": {"distances_Å": {"M–X": 3.43, "M–Y": 3.12, "Y–H": 4.15, "X–H": 1.01}, "Bader_charges": {"M": 2.13, "X": -1.49, "Y": -0.74, "H": 0.63}, "Y's_neighbours_Å": "Al 2.76, Al 3.07, La 3.12, La 3.17, La 3.43, La 3.51", "other_bonds_changed": {"made": {"Al–O": 2, "Al–Br(Y)": 1, "La–Br(Y)": 3, "La(M)–O": 1, "La–O": 1}, "parted": {"La–O": 1, "La(M)–O": 2}}, "gap_at_Γ_eV": {"r²SCAN+rVV10": 4.0, "PBE0-D3(BJ)": 5.75}}, "atoms_about_M_in_the_products_Å": "La(M) 0.00 0.00 0.00; O 1.67 0.81 -1.37; O -1.45 -1.71 -0.73; O -0.65 2.22 0.64; O 1.18 0.80 2.00; O -1.11 1.46 -2.02; O -2.32 -0.52 1.97; Br(Y) 1.52 -2.60 -0.83; O(X) -0.47 -2.57 2.22; O 3.13 -1.16 0.96; Al -0.95 -2.80 -2.05; O -0.10 -1.79 -3.17; Al -1.39 -1.38 3.18; La -2.52 -3.40 0.58; H(H) -0.31 -3.37 2.81; La 2.25 -2.99 2.50; O -2.24 -2.22 4.45; O -1.12 -5.56 1.20; O 0.33 -4.63 3.65; Al -0.51 -5.94 2.85", "rates": {"25 °C": {"free_energy_of_reaction_eV": 0.88}, "400 °C": {"free_energy_of_reaction_eV": 1.5}, "900 °C": {"free_energy_of_reaction_eV": 2.3}}}, "doubts": ["Some of these results are doubtful; see the notes after them."], "notes_on_the_results": {"doubts": ["With the gas taken from the path's start, the film relaxes to a form 0.49 eV over its first, so energies over the bare film may be too high by as much."]}}, {"cell": 2, "atoms_M_and_X": [35, 94], "chosen_for": "low products", "outcome": "Once put beside the bond, the molecule falls apart with no barrier. It was let go from a structure that the potential had relaxed with the molecule held together, which is no minimum, and which r²SCAN+rVV10 at 400 eV puts about 1.2 eV over the free gas. M and X stay bonded in the products.", "over_the_free_gas_and_the_bare_film_eV": {"products": {"r²SCAN+rVV10": -1.29, "r²SCAN": -0.87, "rev-vdW-DF2": -1.04, "PBE0-D3(BJ)": -1.62}}, "r²SCAN+rVV10": {"zero-point_energies_to_add_eV": {"products": 0.16}, "bare_film": {"M's_neighbours_Å": "O 2.31, O 2.32, O 2.37, O 2.47, O 2.53, O 2.78", "X's_neighbours_Å": "La 2.32, La 2.40, La 2.43, La 2.60", "angles_at_X_from_M_degrees": [108, 112, 126], "distances_Å": {"M–X": 2.32}, "Bader_charges": {"M": 2.14, "X": -1.37}, "gap_at_Γ_eV": {"r²SCAN+rVV10": 4.14, "PBE0-D3(BJ)": 6.0}}, "products": {"distances_Å": {"M–X": 2.47, "M–Y": 3.08, "Y–H": 3.4, "X–H": 1.0}, "Bader_charges": {"M": 2.16, "X": -1.39, "Y": -0.7, "H": 0.62}, "Y's_neighbours_Å": "La 3.03, La 3.06, La 3.08, La 3.46", "other_bonds_changed": {"made": {"La–O": 6, "La–Br(Y)": 3}, "parted": {"La–O": 6, "La–O(X)": 1}}, "gap_at_Γ_eV": {"r²SCAN+rVV10": 4.15, "PBE0-D3(BJ)": 5.87}}, "atoms_about_M_in_the_products_Å": "La(M) 0.00 0.00 0.00; O -1.18 -1.13 1.55; O 1.22 -1.87 -0.61; O(X) -1.95 -0.01 -1.52; O 0.98 0.71 -2.25; O 1.95 0.89 1.46; Br(Y) -0.73 2.91 -0.69; H(H) -2.86 0.35 -1.34; La -1.03 1.11 -3.63; O -0.94 -1.21 -4.05; La -2.90 -2.07 -2.53; O 1.87 3.69 -1.93; O -4.54 0.85 -1.28; La -3.69 3.14 -1.43", "rates": {"25 °C": {"free_energy_of_reaction_eV": -0.68}, "400 °C": {"free_energy_of_reaction_eV": -0.08}, "900 °C": {"free_energy_of_reaction_eV": 0.68}}}}, {"cell": 2, "atoms_M_and_X": [37, 97], "chosen_for": "a low top", "outcome": "Once put beside the bond, the molecule falls apart with no barrier. It was let go from a structure that the potential had relaxed with the molecule held together, which is no minimum, and which r²SCAN+rVV10 at 400 eV puts about 0.3 eV over the free gas. M and X stay bonded in the products.", "over_the_free_gas_and_the_bare_film_eV": {"products": {"r²SCAN+rVV10": -0.99, "r²SCAN": -0.58, "rev-vdW-DF2": -0.72, "PBE0-D3(BJ)": -1.28}}, "r²SCAN+rVV10": {"zero-point_energies_to_add_eV": {"products": 0.16}, "bare_film": {"M's_neighbours_Å": "O 2.43, O 2.45, O 2.45, O 2.49, O 2.53, O 2.60, O 2.88", "X's_neighbours_Å": "Al 1.77, La 2.40, La 2.45", "angles_at_X_from_M_degrees": [96, 122], "distances_Å": {"M–X": 2.45}, "Bader_charges": {"M": 2.19, "X": -1.51}, "gap_at_Γ_eV": {"r²SCAN+rVV10": 4.14, "PBE0-D3(BJ)": 6.0}}, "products": {"distances_Å": {"M–X": 2.76, "M–Y": 3.16, "Y–H": 2.29, "X–H": 0.99}, "Bader_charges": {"M": 2.17, "X": -1.49, "Y": -0.71, "H": 0.64}, "Y's_neighbours_Å": "La 3.16, La 3.18, La 3.26, La 3.44", "other_bonds_changed": {"made": {"La–O": 6, "La–Br(Y)": 3}, "parted": {"La–O": 5, "La(M)–O": 1}}, "gap_at_Γ_eV": {"r²SCAN+rVV10": 4.21, "PBE0-D3(BJ)": 5.94}}, "atoms_about_M_in_the_products_Å": "La(M) 0.00 0.00 0.00; O -1.04 -2.11 0.36; O -1.77 1.60 0.25; O 1.43 0.13 -1.96; O 0.85 2.18 0.81; O -1.63 -0.28 -1.88; O(X) 0.50 -0.58 2.65; H(H) 1.45 -0.62 2.39; Br(Y) 3.05 -0.07 0.84; La -1.28 -2.56 2.55; Al 0.38 0.70 3.93; O -1.21 1.45 3.73; O -1.75 -1.16 4.49; O 3.13 -0.94 3.80; O 0.84 -0.09 5.42; O 5.59 0.61 -0.51", "rates": {"25 °C": {"free_energy_of_reaction_eV": -0.38}, "400 °C": {"free_energy_of_reaction_eV": 0.22}, "900 °C": {"free_energy_of_reaction_eV": 0.99}}}, "doubts": ["Some of these results are doubtful; see the notes after them."], "notes_on_the_results": {"doubts": ["With the gas taken from the path's start, the film relaxes to a form 0.73 eV over its first, so energies over the bare film may be too high by as much."]}}, {"cell": 3, "atoms_M_and_X": [23, 103], "chosen_for": "a low top", "outcome": "Once put beside the bond, the molecule falls apart with no barrier. It was let go from a structure that the potential had relaxed with the molecule held together, which is no minimum, and which r²SCAN+rVV10 at 400 eV puts about 0.3 eV over the free gas. M and X stay bonded in the products.", "over_the_free_gas_and_the_bare_film_eV": {"products": {"r²SCAN+rVV10": -1.04, "r²SCAN": -0.62, "rev-vdW-DF2": -0.81, "PBE0-D3(BJ)": -1.29}}, "r²SCAN+rVV10": {"zero-point_energies_to_add_eV": {"products": 0.16}, "bare_film": {"M's_neighbours_Å": "O 2.28, O 2.34, O 2.35, O 2.45, O 2.50, O 2.79", "X's_neighbours_Å": "La 2.26, La 2.37, La 2.51, La 2.79", "angles_at_X_from_M_degrees": [87, 127, 130], "distances_Å": {"M–X": 2.79}, "Bader_charges": {"M": 2.12, "X": -1.36}, "gap_at_Γ_eV": {"r²SCAN+rVV10": 4.15, "PBE0-D3(BJ)": 6.04}}, "products": {"distances_Å": {"M–X": 3.0, "M–Y": 3.42, "Y–H": 2.0, "X–H": 0.99}, "Bader_charges": {"M": 2.1, "X": -1.39, "Y": -0.7, "H": 0.59}, "Y's_neighbours_Å": "Al 2.77, La 3.01, La 3.42, La 3.48", "other_bonds_changed": {"made": {"Al–Br(Y)": 1, "La–Br(Y)": 2}}, "gap_at_Γ_eV": {"r²SCAN+rVV10": 4.19, "PBE0-D3(BJ)": 6.02}}, "atoms_about_M_in_the_products_Å": "La(M) 0.00 0.00 0.00; O 0.55 0.89 2.02; O -0.02 -1.79 1.49; O 2.27 -0.33 -0.63; O -0.99 -1.89 -1.05; O -1.11 1.46 -1.72; H(H) -2.65 0.56 1.12; O(X) -2.76 -0.42 1.11; Br(Y) -2.09 2.49 1.07; Al -2.87 1.48 -1.39; La -2.11 -2.74 1.23; O -3.52 -2.48 -0.68; O -4.44 1.72 -0.47; O -0.41 4.79 0.67; La -3.45 -0.26 3.44; La -4.94 -0.80 -0.21; O -4.98 1.58 2.29", "rates": {"25 °C": {"free_energy_of_reaction_eV": -0.42}, "400 °C": {"free_energy_of_reaction_eV": 0.18}, "900 °C": {"free_energy_of_reaction_eV": 0.97}}}}, {"cell": 3, "atoms_M_and_X": [39, 55], "chosen_for": "being typical", "no_result": "r²SCAN+rVV10 gave no result here. The products didn't come to rest."}], "run_times": ["r²SCAN+rVV10 relaxation of the film alone, in VASP, 3 runs (105 atoms): 484 to 6,739 s each on 16 vCPUs (AMD EPYC, Intel Xeon).", "a search for the reaction's paths with the learned potential PET-MAD and D3(BJ), 3 runs (107 atoms): 3,672 to 7,454 s each on 8 vCPUs (AMD EPYC, Intel Xeon).", "r²SCAN+rVV10 search for the saddle and its two sides, in VASP, with the learned potential PET-MAD choosing the steps, 7 runs (107 atoms): 886 to 3,998 s each on 16 vCPUs (AMD EPYC, Intel Xeon).", "r²SCAN+rVV10 relaxation of the products, in VASP, with the learned potential PET-MAD choosing the steps, 7 runs (107 atoms): 571 to 2,566 s each on 16 vCPUs (AMD EPYC, Intel Xeon).", "single points in r²SCAN+rVV10, then rev-vdW-DF2, then r²SCAN, then PBE0-D3(BJ), in VASP, 10 runs (2 to 107 atoms): 338 to 10,388 s each on 16 vCPUs (AMD EPYC, Intel Xeon).", "r²SCAN+rVV10 vibrations of the reacting atoms, by finite differences, in VASP, 12 runs (105 to 107 atoms): 1,631 to 4,948 s each on 16 vCPUs (AMD EPYC, Intel Xeon).", "r²SCAN+rVV10 single points with no spin, opposed spins and as a triplet, in VASP, 6 runs (107 atoms): 1,670 to 3,994 s each on 16 vCPUs (AMD EPYC).", "r²SCAN+rVV10 relaxation of the film once the gas is taken out, in VASP, with the learned potential PET-MAD choosing the steps, 6 runs (105 atoms): 1,112 to 3,385 s each on 16 vCPUs (AMD EPYC, Intel Xeon).", "r²SCAN+rVV10 relaxation and vibrations of the free gas, in VASP (2 atoms): 370 s on 16 vCPUs (AMD EPYC)."]}